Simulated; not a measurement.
{"series": "Lu on Ga in β-Ga₂O₃", "what_changes": "the dopant's concentration, and with it the shape of its ordered array", "about": "These values are gathered from the members' own records, and the series may have further members that aren't given here. A pair of members is compared in the methods that have both. The methods disagree on it if two put it in opposite orders, each by more than any stated margin, and it's otherwise too close to tell if one is within that margin. Signs are counted likewise. A percentage is null where the mean size is within the margin. Agreement between methods doesn't show that they're right.", "quantities": [{"quantity": "free electrons for each dopant, with holes negative", "methods_and_checks": ["Plane-wave PAW calculations in VASP 6.6.1 (our patched build) of ordered supercells with the undoped lattice, on r²SCAN's structures (with rVV10 in a layered host), with no spin–orbit coupling. Our own script unfolds their bands onto the host's."], "members": [{"member": "1.67% of the Ga sites (6.3×10²⁰ cm⁻³)", "note": "It takes the site Ga 4i, beside 6 O.", "r²SCAN": 0.0, "TASK": 0.0, "LAK": 0.0}, {"member": "4.17% of the Ga sites (1.6×10²¹ cm⁻³)", "note": "It takes the site Ga 4i, beside 6 O.", "HSE06": 0.0, "r²SCAN": 0.0, "TASK": 0.0, "LAK": 0.0}, {"member": "8.33% of the Ga sites (3.2×10²¹ cm⁻³)", "note": "It takes the site Ga 4i, beside 6 O.", "HSE06": 0.0, "r²SCAN": 0.0, "TASK": 0.0, "LAK": 0.0}], "agreement": {"margin": 0.15, "all methods": {"on_each_member's_sign": {"agree": 0, "disagree": 0, "too_close_to_tell": 3}, "on_each_pair's_order": {"agree": 0, "disagree": 0, "too_close_to_tell": 3}}, "TASK against r²SCAN": {"on_each_member's_sign": {"agree": 0, "disagree": 0, "too_close_to_tell": 3}, "on_each_pair's_order": {"agree": 0, "disagree": 0, "too_close_to_tell": 3}, "mean_difference": 0.0, "mean_absolute_difference_as_percent_of_the_mean_size": null, "mean_absolute_difference_in_changes_between_members_as_percent_of_their_mean_size": null}, "LAK against r²SCAN": {"on_each_member's_sign": {"agree": 0, "disagree": 0, "too_close_to_tell": 3}, "on_each_pair's_order": {"agree": 0, "disagree": 0, "too_close_to_tell": 3}, "mean_difference": 0.0, "mean_absolute_difference_as_percent_of_the_mean_size": null, "mean_absolute_difference_in_changes_between_members_as_percent_of_their_mean_size": null}, "HSE06 against r²SCAN": {"on_each_member's_sign": {"agree": 0, "disagree": 0, "too_close_to_tell": 2}, "on_each_pair's_order": {"agree": 0, "disagree": 0, "too_close_to_tell": 1}, "mean_difference": 0.0, "mean_absolute_difference_as_percent_of_the_mean_size": null, "mean_absolute_difference_in_changes_between_members_as_percent_of_their_mean_size": null}}}, {"quantity": "the gap between the cell's own filled and empty bands, at the undoped lattice, in eV", "methods_and_checks": ["Plane-wave PAW calculations in VASP 6.6.1 (our patched build) of ordered supercells with the undoped lattice, on r²SCAN's structures (with rVV10 in a layered host), with no spin–orbit coupling. Our own script unfolds their bands onto the host's. It's over the k-points that were run, and counts the dopant's own bands. It's negative where they overlap, and isn't given where the carriers are clearly free or a band is partly filled. "], "members": [{"member": "1.67% of the Ga sites (6.3×10²⁰ cm⁻³)", "note": "It takes the site Ga 4i, beside 6 O.", "r²SCAN": 3.026, "TASK": 4.122, "LAK": 3.308}, {"member": "4.17% of the Ga sites (1.6×10²¹ cm⁻³)", "note": "It takes the site Ga 4i, beside 6 O.", "HSE06": 4.298, "r²SCAN": 3.118, "TASK": 4.213, "LAK": 3.398}, {"member": "8.33% of the Ga sites (3.2×10²¹ cm⁻³)", "note": "It takes the site Ga 4i, beside 6 O.", "HSE06": 4.445, "r²SCAN": 3.268, "TASK": 4.364, "LAK": 3.551}], "agreement": {"margin": 0.01, "all methods": {"on_each_member's_sign": {"agree": 3, "disagree": 0}, "on_each_pair's_order": {"agree": 3, "disagree": 0}}, "TASK against r²SCAN": {"on_each_member's_sign": {"agree": 3, "disagree": 0}, "on_each_pair's_order": {"agree": 3, "disagree": 0}, "mean_difference": 1.1, "mean_absolute_difference_as_percent_of_the_mean_size": 34.9, "mean_absolute_difference_in_changes_between_members_as_percent_of_their_mean_size": 0.4}, "LAK against r²SCAN": {"on_each_member's_sign": {"agree": 3, "disagree": 0}, "on_each_pair's_order": {"agree": 3, "disagree": 0}, "mean_difference": 0.282, "mean_absolute_difference_as_percent_of_the_mean_size": 9.0, "mean_absolute_difference_in_changes_between_members_as_percent_of_their_mean_size": 1.2}, "HSE06 against r²SCAN": {"on_each_member's_sign": {"agree": 2, "disagree": 0}, "on_each_pair's_order": {"agree": 1, "disagree": 0}, "mean_difference": 1.18, "mean_absolute_difference_as_percent_of_the_mean_size": 36.9, "mean_absolute_difference_in_changes_between_members_as_percent_of_their_mean_size": 2.0}}}, {"quantity": "the change in the gap between the host's band edges, at the undoped lattice, in eV", "methods_and_checks": ["Plane-wave PAW calculations in VASP 6.6.1 (our patched build) of ordered supercells with the undoped lattice, on r²SCAN's structures (with rVV10 in a layered host), with no spin–orbit coupling. Our own script unfolds their bands onto the host's. None of these functionals has the carriers' dynamical screening, which narrows a real doped crystal's gap, and only the hybrid has part of their exchange. The gap's narrowing by carriers missed our check: for Si in β-Ga₂O₃ and Zn in GaAs, HSE06 gave only about 12% of that inferred from measurements, and the meta-GGAs about 5%. For 11 isovalent dopants in tetrahedral hosts and In₂O₃, HSE06's change of gap, with the lattice free, always had the measured sign, and a median error of 0.02 eV, or 18% (15 to 34% in the meta-GGAs). It missed our check on the differences between one host's dopants. The array's shape matters. For 147 dopants in two shapes of cell, scaled to one concentration, r²SCAN's change of gap differed by a median of 0.012 eV (28% of it), and for one in ten by over 0.04 eV, or more than its own size. The edges are the host's own, at a point 0.70 Å⁻¹ from Γ and at Γ, and each is the mean of any states that the dopant splits, at one k-point of the cell. Its own states, a split-off one or another valley may lie further into the gap."], "members": [{"member": "1.67% of the Ga sites (6.3×10²⁰ cm⁻³)", "note": "It takes the site Ga 4i, beside 6 O.", "r²SCAN": 0.064, "TASK": 0.063, "LAK": 0.064}, {"member": "4.17% of the Ga sites (1.6×10²¹ cm⁻³)", "note": "It takes the site Ga 4i, beside 6 O.", "HSE06": 0.15, "r²SCAN": 0.155, "TASK": 0.157, "LAK": 0.157}, {"member": "8.33% of the Ga sites (3.2×10²¹ cm⁻³)", "note": "It takes the site Ga 4i, beside 6 O.", "HSE06": 0.294, "r²SCAN": 0.304, "TASK": 0.304, "LAK": 0.305}], "agreement": {"margin": 0.01, "all methods": {"on_each_member's_sign": {"agree": 3, "disagree": 0}, "on_each_pair's_order": {"agree": 3, "disagree": 0}}, "TASK against r²SCAN": {"on_each_member's_sign": {"agree": 3, "disagree": 0}, "on_each_pair's_order": {"agree": 3, "disagree": 0}, "mean_difference": 0.000333, "mean_absolute_difference_as_percent_of_the_mean_size": 0.6, "mean_absolute_difference_in_changes_between_members_as_percent_of_their_mean_size": 1.3}, "LAK against r²SCAN": {"on_each_member's_sign": {"agree": 3, "disagree": 0}, "on_each_pair's_order": {"agree": 3, "disagree": 0}, "mean_difference": 0.001, "mean_absolute_difference_as_percent_of_the_mean_size": 0.6, "mean_absolute_difference_in_changes_between_members_as_percent_of_their_mean_size": 0.8}, "HSE06 against r²SCAN": {"on_each_member's_sign": {"agree": 2, "disagree": 0}, "on_each_pair's_order": {"agree": 1, "disagree": 0}, "mean_difference": -0.0075, "mean_absolute_difference_as_percent_of_the_mean_size": 3.3, "mean_absolute_difference_in_changes_between_members_as_percent_of_their_mean_size": 3.4}}}, {"quantity": "the change in the gap once the lattice is free, in eV", "methods_and_checks": ["Plane-wave PAW calculations in VASP 6.6.1 (our patched build) of ordered supercells with the undoped lattice, on r²SCAN's structures (with rVV10 in a layered host), with no spin–orbit coupling. Our own script unfolds their bands onto the host's. None of these functionals has the carriers' dynamical screening, which narrows a real doped crystal's gap, and only the hybrid has part of their exchange. The gap's narrowing by carriers missed our check: for Si in β-Ga₂O₃ and Zn in GaAs, HSE06 gave only about 12% of that inferred from measurements, and the meta-GGAs about 5%. For 11 isovalent dopants in tetrahedral hosts and In₂O₃, HSE06's change of gap, with the lattice free, always had the measured sign, and a median error of 0.02 eV, or 18% (15 to 34% in the meta-GGAs). It missed our check on the differences between one host's dopants. The array's shape matters. For 147 dopants in two shapes of cell, scaled to one concentration, r²SCAN's change of gap differed by a median of 0.012 eV (28% of it), and for one in ten by over 0.04 eV, or more than its own size. The edges are the host's own, at a point 0.70 Å⁻¹ from Γ and at Γ, and each is the mean of any states that the dopant splits, at one k-point of the cell. Its own states, a split-off one or another valley may lie further into the gap. To that is added the undoped host's change of gap, in r²SCAN, under the strain that would free the doped cell."], "members": [{"member": "1.67% of the Ga sites (6.3×10²⁰ cm⁻³)", "note": "It takes the site Ga 4i, beside 6 O.", "r²SCAN": 0.013, "TASK": 0.013, "LAK": 0.014}, {"member": "4.17% of the Ga sites (1.6×10²¹ cm⁻³)", "note": "It takes the site Ga 4i, beside 6 O.", "HSE06": 0.024, "r²SCAN": 0.03, "TASK": 0.031, "LAK": 0.031}, {"member": "8.33% of the Ga sites (3.2×10²¹ cm⁻³)", "note": "It takes the site Ga 4i, beside 6 O.", "HSE06": 0.049, "r²SCAN": 0.059, "TASK": 0.06, "LAK": 0.06}], "agreement": {"margin": 0.01, "all methods": {"on_each_member's_sign": {"agree": 3, "disagree": 0}, "on_each_pair's_order": {"agree": 3, "disagree": 0}}, "TASK against r²SCAN": {"on_each_member's_sign": {"agree": 3, "disagree": 0}, "on_each_pair's_order": {"agree": 3, "disagree": 0}, "mean_difference": 0.000667, "mean_absolute_difference_as_percent_of_the_mean_size": 2.0, "mean_absolute_difference_in_changes_between_members_as_percent_of_their_mean_size": 2.2}, "LAK against r²SCAN": {"on_each_member's_sign": {"agree": 3, "disagree": 0}, "on_each_pair's_order": {"agree": 3, "disagree": 0}, "mean_difference": 0.001, "mean_absolute_difference_as_percent_of_the_mean_size": 2.9, "mean_absolute_difference_in_changes_between_members_as_percent_of_their_mean_size": 0.0}, "HSE06 against r²SCAN": {"on_each_member's_sign": {"agree": 2, "disagree": 0}, "on_each_pair's_order": {"agree": 1, "disagree": 0}, "mean_difference": -0.008, "mean_absolute_difference_as_percent_of_the_mean_size": 18.0, "mean_absolute_difference_in_changes_between_members_as_percent_of_their_mean_size": 13.8}}}, {"quantity": "the lattice's mean linear strain over the dopants' density, in Å³", "methods_and_checks": ["r²SCAN in VASP 6.6.1 (our patched build): the stress of an ordered supercell, relaxed at the undoped lattice, over the host's stiffness. Against measured lattices, for 17 dopants in Si, Ge, diamond, GaAs, GaSb and two oxides, the median error in the strain over the dopants' density was 0.25 Å³, or 9%, with every sign right, which passed our check. In those oxides, Nb's in SrTiO₃ was 1% too large, and Sn's in In₂O₃ 37% too small. It has no layered host."], "members": [{"member": "1.67% of the Ga sites (6.3×10²⁰ cm⁻³)", "note": "It takes the site Ga 4i, beside 6 O.", "r²SCAN": 3.36}, {"member": "4.17% of the Ga sites (1.6×10²¹ cm⁻³)", "note": "It takes the site Ga 4i, beside 6 O.", "r²SCAN": 3.35}, {"member": "8.33% of the Ga sites (3.2×10²¹ cm⁻³)", "note": "It takes the site Ga 4i, beside 6 O.", "r²SCAN": 3.25}]}]}